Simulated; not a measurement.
{"formula": "NaIn(TeO3)2", "space_group": "Pbca", "property": "relaxed structure and ground state", "method": {"name": "HSEsol", "program": "dft", "in_general": "The crystal is relaxed with density functional theory in a plane-wave PAW code, using HSEsol, a hybrid of PBEsol with a quarter of exact exchange at short range, with spin. DFT starts from a learned potential's guess (PET-MAD or PET-OMat) where that lies near the starting structure, and from the starting structure too where the guess goes far. A few collinear magnetic orders are tried wherever a moment survives, and the relaxation keeps the starting symmetry unless such an order lowers it. All this is at 0 K, for perfectly ordered crystals, without zero-point energy, spin–orbit coupling, a Hubbard U or long-range dispersion forces. Here r²SCAN relaxes each crystal first and searches its magnetic orders. HSEsol then relaxes it again on a coarser k-mesh, and its energy is corrected to the usual mesh by the change that r²SCAN shows between the two. In HSE06, where we tested it, that leaves an error of about 2 meV per atom in an insulator, and up to 20 in a metal. Where both functionals give a crystal no moments and a gap of over 0.15 eV, and r²SCAN shows that the coarser mesh displaces its structure, that is corrected in the same way.", "caveats": ["HSEsol keeps HSE06's screening length, which HSE06's authors chose partly by its agreement with 13 solids' measured band gaps, and this crystal may have been among them."]}, "structure": {"cell": {"a": 8.168, "b": 13.5, "c": 10.599}, "sites": [["Na", "8c", 0.1082, 0.1416, 0.2669], ["In", "8c", 0.2067, 0.014, 0.0029], ["Te", "8c", 0.0319, 0.0832, 0.7195], ["Te", "8c", 0.1498, 0.745, 0.0161], ["O", "8c", 0.0017, 0.5149, 0.6267], ["O", "8c", 0.0937, 0.7311, 0.6812], ["O", "8c", 0.1039, 0.5317, 0.1347], ["O", "8c", 0.1604, 0.1691, 0.0468], ["O", "8c", 0.1851, 0.5586, 0.8306], ["O", "8c", 0.2385, 0.1386, 0.4738]], "relaxed_in": "HSEsol", "starting_structure": "a measured one from the Crystallography Open Database", "before_relaxation": {"space_group": "Pbca", "cell": {"a": 8.265, "b": 13.568, "c": 10.673}, "sites": [["Na", "8c", 0.1225, 0.145, 0.2648], ["In", "8c", 0.2052, 0.013, 0.0023], ["Te", "8c", 0.0307, 0.0799, 0.7187], ["Te", "8c", 0.1513, 0.7446, 0.0192], ["O", "8c", 0.0008, 0.5136, 0.6263], ["O", "8c", 0.1062, 0.7336, 0.6857], ["O", "8c", 0.1076, 0.533, 0.1338], ["O", "8c", 0.1596, 0.1678, 0.0417], ["O", "8c", 0.1824, 0.5548, 0.8313], ["O", "8c", 0.2391, 0.139, 0.4761]]}}, "values": {"volume_Å3_per_atom": 14.61, "density_g_per_cm3": 5.56, "formation_energy_eV_per_atom": -1.373, "band_gap_eV": 4.34, "least_direct_gap_eV": 4.34, "magnetic_order": "none"}, "measured": ["Measured at 298 K: a = 8.265 Å, b = 13.568 Å and c = 10.673 Å (Bae et al., Inorganic Chemistry, 2014; COD 4341254). The relaxed volume is 2.4% smaller. In the measured cell, the relaxed fractional coordinates put every atom within 0.13 Å of its measured place."], "notes_on_the_results": {"notes": ["Relaxed NaIn(TeO₃)₂: space group Pbca, 80 atoms in the primitive cell, 14.61 Å³ per atom, 5.56 g/cm³", "Neighbours: Na has 8 O at 2.40 to 3.12 Å. In has 6 O at 2.10 to 2.19 Å [InO₆ octahedron, angles 77 to 104°]. Te1 has 4 O (1 at 1.88, 2 at 1.89 and 1 at 2.48 Å) [TeO₃ trigonal pyramid]. Te2 has 3 O (1 at 1.84, 1 at 1.87 and 1 at 1.89 Å) [TeO₃ trigonal pyramid]. O1 has 1 Te at 1.89 Å, 2 In at 2.16 and 2.19 Å and 1 Na at 2.73 Å. O2 has 2 Te at 1.84 and 2.48 Å and 2 Na at 2.44 and 3.12 Å. O3 has 1 Te at 1.89 Å, 1 In at 2.10 Å (Te–O–In 117°) and 2 Na at 2.51 and 3.11 Å. O4 and O6 have 1 Te at 1.87 to 1.89 Å, 1 In at 2.13 to 2.18 Å and 1 Na at 2.40 to 2.44 Å. O5 has 1 Te at 1.88 Å, 1 In at 2.12 Å (Te–O–In 133°) and 1 Na at 2.86 Å. The shortest Na–Te distance is 3.25 Å, Na–In 3.38 Å and In–In 3.40 Å.", "Formation energy: −1.373 eV per atom, from bcc Na (space group Im-3m), tetragonal In (space group I4/mmm), trigonal Te (space group P3_121) and O₂ molecules.", "Magnetism: no moments.", "r²SCAN had relaxed the crystal to 15.12 Å³ per atom.", "Band gap (HSEsol): 4.34 eV, direct, at Γ. On this structure r²SCAN's gap is 3.62 eV, and direct."]}, "run_times": {"this_calculation": ["The learned potential PET-MAD, first guess at the structure, which DFT may not use (80 atoms): 17 s on 4 vCPUs (AMD EPYC).", "r²SCAN single point, 3 runs (80 atoms): from 46 s to 50 s (both of those: 36 k-points) on 16 vCPUs, summing to 2.4 min.", "r²SCAN single point (80 atoms, 4 k-points): 79 s on 4 vCPUs (Intel Xeon).", "r²SCAN relaxation (80 atoms, 12 k-points, 8 steps): 39 s on 16 vCPUs (AMD EPYC).", "HSEsol relaxation (80 atoms, 4 k-points, 8 steps): 20 min on 32 vCPUs (AMD EPYC).", "r²SCAN single point with band energies, 2 runs (80 atoms, 12 k-points): 21 s (bands at 5 k-points) and 93 s (bands at 52 k-points) on 16 vCPUs.", "HSEsol single point (80 atoms, 4 k-points): 3.6 min on 32 vCPUs (AMD EPYC).", "Together these used 14 vCPU-hours."]}}